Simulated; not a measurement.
{"formula": "Ce2PdPtP2", "space_group": "P-6m2", "property": "relaxed structure and formation energy", "method": {"name": "r²SCAN", "program": "dft", "known_error": "On compounds other than oxides and halides in our tests, it missed measured formation enthalpies by 0.06 eV per atom and volumes by 1.6% on average. Its competing phases and elements may have used any of our builds. Put on one zero, their energies agreed within 0.13 meV per atom in nine of ten, but about one magnetic run in fifty ended in another state."}, "notes": ["A learned potential took the relaxation's first steps, and DFT finished it. No distortion of lower symmetry was looked for, except any that an order of spins or orbitals brings, so the crystal may be unstable against one.", "The values with spin–orbit coupling rest on a further run, with no atom moved and the spins started along c. All the others leave it out.", "The hull is built from a list of measured and predicted phases of these elements, in the same method. Most of those were relaxed by a learned potential and then loosely by DFT, which in a few left the potential's cell as it was.", "In our tests the cohesive energies of 22 transition metals missed by 0.4 eV per atom on average, and a compound carries its elements' errors in proportion.", "The states at the Fermi level are averaged over about 0.1 eV.", "A label such as P1 counts that element's sites, in the structure's order.", "Our list of phases has no other structure of this formula, so none was compared.", "r²SCAN leaves the 4f electron of trivalent Ce at the Fermi level, which can make an insulator a metal. A partly filled 4f shell has several states in r²SCAN, and a calculation can end in one that is up to 0.1 eV per atom above the lowest.", "r²SCAN can give a metal moments that are too large, or that the real one lacks, and can choose the wrong order.", "The moment on Ce is the spin alone, without the orbital moment, which opposes the spin and is usually larger."], "caution": "Some of these results are doubtful; see the notes after them.", "structure": {"cell": {"a": 4.217, "c": 7.968}, "sites": [["Ce", "2g", 0, 0, 0.2496], ["Pd", "1c", "1/3", "2/3", 0], ["Pt", "1f", "2/3", "1/3", 0.5], ["P", "1d", "1/3", "2/3", 0.5], ["P", "1e", "2/3", "1/3", 0]], "relaxed_in": "r²SCAN", "before_relaxation": {"source": "a calculated one from the Open Quantum Materials Database", "space_group": "P-6m2", "cell": {"a": 4.23, "c": 8.213}, "sites": [["Ce", "2g", 0, 0, 0.2493], ["Pd", "1c", "1/3", "2/3", 0], ["Pt", "1f", "2/3", "1/3", 0.5], ["P", "1d", "1/3", "2/3", 0.5], ["P", "1e", "2/3", "1/3", 0]]}}, "values": {"formation_energy_eV_per_atom": -1.443, "energy_above_hull_meV_per_atom": 1, "cohesive_energy_eV_per_atom": 5.53, "band_gap_eV": 0.0, "states_at_fermi_level_per_eV_per_atom": 0.5, "unenhanced_sommerfeld_coefficient_mJ_per_K2_per_mol_of_atoms": 1.18, "density_g_per_cm3": 8.71, "volume_Å3_per_atom": 20.45, "magnetic_order": "ferromagnetic", "kind_of_order_is_decided_in_this_method": false, "net_moment_μB_per_formula_unit": 2.02, "formation_energy_with_spin_orbit_eV_per_atom": -1.433, "band_gap_with_spin_orbit_eV": 0.0, "states_at_fermi_level_with_spin_orbit_per_eV_per_atom": 0.6, "dimensions_of_bonding": 3, "is_polar": false, "nearest_neighbours_Å": {"Pd–P": 2.43, "Pt–P": 2.43, "Ce–P": 3.14}, "neighbours": {"Ce": "6 P (3 at 3.14 and 3 at 3.15 Å), 3 Pd at 3.14 Å, 3 Pt at 3.15 Å and 2 Ce at 3.98 and 3.99 Å [CeP₆ octahedron, angles 84 to 96°]", "Pd": "3 P at 2.43 Å and 6 Ce at 3.14 Å [PdP₃ trigonal plane]", "Pt": "3 P at 2.43 Å and 6 Ce at 3.15 Å [PtP₃ trigonal plane]", "P1": "3 Pt at 2.43 Å and 6 Ce at 3.15 Å", "P2": "3 Pd at 2.43 Å and 6 Ce at 3.14 Å"}, "lowest_mixture_of_other_formulas": [{"formula": "CePdP", "space_group": "P6_3/mmc", "share_of_atoms": 0.5, "formation_energy_eV_per_atom": -1.381, "structure_is_from": "the Materials Project"}, {"formula": "CePtP", "space_group": "P6_3/mmc", "share_of_atoms": 0.5, "formation_energy_eV_per_atom": -1.507, "structure_is_by_analogy": true}], "energy_above_that_mixture_meV_per_atom": 1}, "notes_on_the_results": {"notes": ["Through its 6 P, Ce shares faces with 2 Ce, edges with 6 Ce, 3 Pd and 3 Pt, and corners with 12 Ce (Ce–P–Ce 134 to 135°), 3 Pd and 3 Pt. Through its 3 P, Pd shares edges with 6 Ce, and corners with 6 Ce and 6 Pd (Pd–P–Pd 120°). Through its 3 P, Pt shares edges with 6 Ce, and corners with 6 Ce and 6 Pt (Pt–P–Pt 120°).", "The formation energy is relative to fcc Ce, fcc Pd (ferromagnetic in r²SCAN, unlike the real metal; the moments lower that metal by about 10 meV per Pd atom), fcc Pt and black P (measured enthalpies usually start from red P or else from white P, which lies higher).", "The magnetic order is undecided, since the lowest states are too close to rank with confidence."]}, "run_times": {"relaxation_and_ground_state": ["The learned potential PET-MAD, first guess at the structure, which DFT may not use (6 atoms): 11 s on 4 vCPUs (AMD EPYC).", "r²SCAN single point, 9 runs: from 10 s (6 atoms, 108 k-points, spin-polarised) to 83 s (12 atoms, 300 k-points, spin-polarised, light settings) on 4 vCPUs (Intel Xeon), summing to 5.8 min.", "r²SCAN single point, 4 runs (spin-polarised): from 12 s (12 atoms, 250 k-points, light settings) to 2.4 min (24 atoms, 216 k-points, light settings) on 16 vCPUs, summing to 3.5 min.", "r²SCAN relaxation, 3 runs (6 atoms, spin-polarised): from 13 s (1,008 k-points, 4 steps) to 24 s (1,152 k-points, 4 steps) on 16 vCPUs (Intel Xeon), summing to 55 s.", "r²SCAN single point (12 atoms, 300 k-points, spin-polarised, light settings): 3.0 min on 4 vCPUs (Intel Xeon).", "r²SCAN single point, 3 runs (12 atoms, spin-polarised): from 64 s (300 k-points, light settings) to 3.5 min (576 k-points) on 16 vCPUs (Intel Xeon), summing to 6.1 min.", "r²SCAN single point with band energies (6 atoms, 1,152 k-points, bands at 168 k-points, spin-polarised): 21 s on 16 vCPUs (Intel Xeon).", "r²SCAN single point with density of states (6 atoms, 196 k-points, 1,568-point k-mesh for the density of states, spin-polarised): 42 s on 4 vCPUs (Intel Xeon).", "r²SCAN+SOC single point with density of states (6 atoms, 196 k-points, 1,568-point k-mesh for the density of states): 38 s on 16 vCPUs (Intel Xeon).", "Together these used 3.7 vCPU-hours."]}}